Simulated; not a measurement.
{"formula": "InSiP3", "space_group": "Pnma", "property": "point defect", "of": {"defect": "As on P's site", "site": ["P", "4c", 0.1296, 0.25, 0.1011]}, "method": {"name": "r²SCAN supercell at one k-point, searched from several starting structures in PBEsol, corrected for its size, and set against HSE06's band edges", "program": "VASP 6.6.1, with our DFT code for the band edges and the permittivity, and pydefect 0.10.1 for the correction"}, "notes": ["An electron that might trap itself beside it wasn't sought. Only the nearest neighbours are listed, so longer bonds may be left out."], "caution": "The crystal's structure or ground state is in some doubt; see the notes after the results.", "values": {"host_band_gap_eV": 0.51, "stable_charges": [0], "transition_levels": [], "formation_energy_with_fermi_level_at_valence_band_top_eV": {"0": 0.18}, "formation_energy_with_fermi_level_in_mid_gap_eV": 0.18, "growth_for_these_energies": {"favours_the_defect": "most", "chemical_potentials_from_elements_at_0_K_eV": {"As": -0.03, "P": 0.0}, "in_equilibrium_with": ["the phases into which the crystal would decompose, in its place", "solid InP from the Materials Project", "solid InAs from the Materials Project"]}}, "structure": {"cell": {"a": 6.124, "b": 10.182, "c": 6.58}, "sites": [["In", "4a", 0, 0, 0], ["Si", "4c", 0.0005, 0.25, 0.4199], ["P", "4c", 0.1296, 0.25, 0.1011], ["P", "8d", 0.0968, 0.0665, 0.5927]], "relaxed_in": "r²SCAN", "starting_structure": "a calculated one from the Alexandria database"}, "ground_state": {"method": "r²SCAN", "program": "our DFT code", "energy_above_hull_meV_per_atom": 19, "magnetic_order": "none"}, "notes_on_the_results": {"notes": ["Charges from +2 to −2 were calculated, in a supercell of 80 atoms whose images lie 12.2 Å apart. There, at one mean-value k-point, away from Γ, VASP relaxed 16 defect structures with PBEsol, and then, with r²SCAN, the best at each charge that the defect held. A relaxation stops, often at its first step in the second functional, once it is predicted to gain under 4 meV more in the first or 8 meV in the second, and that gain is counted. One that runs out of steps may have up to 50 meV left. The size correction (after Kumagai and Oba) uses a static permittivity of 19 to 27 by axis. Of two sites it is on the one that is lowest at a charge of 0, by 0.05 eV in PBEsol. Its other charges were started only there, and on another site its levels may differ.", "Aligned by the mean electrostatic potential, HSE06's valence-band top lies 0.19 eV below r²SCAN's, and its conduction-band bottom 0.14 eV above r²SCAN's, whose gap is 0.18 eV with the supercell's settings. Unless it is said below, a deep level stays put while those edges move, so its depth changes by that edge's shift.", "The defect is neutral at every Fermi level, with no level in the gap.", "At a charge of 0, it has 2 Si at 2.34 to 2.37 Å and 2 In at 2.79 Å, where P had 2 Si at 2.24 to 2.28 Å and 2 In at 2.75 Å.", "These energies put the crystal 19 meV per atom above its competing phases of other formulas, which is within the functional's error, so it is taken as level with them, which narrows the chemical potentials' range or fixes them.", "The remaining notes are on the crystal's structure and ground state.", "In r²SCAN, a gap as narrow as this crystal's is often half the real one, or less."], "on_the_method": {"known_error": "This sort of defect wasn't checked systematically, but donors' levels deeper than 0.1 eV were 0.4 eV from measured ones on average, and anion vacancies' 0.6 eV; formation energies were 0.5 eV off for Schottky and Frenkel pairs, nearly all in halides, and a like calculation of neutral oxygen vacancies was 0.8 eV off."}}, "run_times": {"this_property": ["Our DFT code, r²SCAN single point (20 atoms, 24 k-points): 14 s on 4 vCPUs (Intel Xeon).", "Our DFT code, HSE06 single point with band energies, 3 runs (20 atoms, 54 k-points): from 1.9 min (bands at 2 k-points) to 6.5 min (bands at 14 k-points) on 32 vCPUs (Intel Xeon), summing to 13 min.", "Our DFT code, r²SCAN single point with band energies (20 atoms, 75 k-points, bands at 4 k-points): 19 s on 4 vCPUs (Intel Xeon).", "Our DFT code, r²SCAN DFPT Γ-point phonons, permittivity and Born charges with their ground state (20 atoms, 90 k-points, 360-point k-mesh for the density and further k-points of its own for the field's response): 3.6 min on 16 vCPUs (Intel Xeon).", "pydefect, finite-size charge corrections, 12 runs: 2 s each on 4 vCPUs (AMD EPYC), summing to 24 s.", "Its runs, timed or not, include those on the perfect crystal, and any on an element, but not those behind its hull of competing phases."]}}